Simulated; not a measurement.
{"formula": "Ti2Sn", "space_group": "P6_3/mmc", "property": "phonon-limited electrical resistivity", "method": {"name": "An attempt at harmonic phonons and their coupling to the electrons by linear response in PBEsol, with spin–orbit coupling, and then at the Boltzmann equation, whose result our own script scales to the converged plasma energy", "program": "dft"}, "notes": ["The second relaxation has no spin–orbit coupling.", "It's in PBEsol since we don't run r²SCAN's linear response with spin–orbit coupling.", "The remaining notes are on the crystal's structure and ground state.", "A real form can lie above another if it is made at high pressure or temperature. DFT can also misrank two forms, as r²SCAN puts rutile above anatase, and hcp Co above bcc."], "caution": "Some of these results are doubtful; see the notes after them.", "structure": {"cell": {"a": 4.734, "c": 5.626}, "sites": [["Ti", "2a", 0, 0, 0], ["Ti", "2c", "1/3", "2/3", 0.25], ["Sn", "2d", "1/3", "2/3", 0.75]], "relaxed_in": "r²SCAN", "starting_structure": "a measured one from the Crystallography Open Database"}, "values": {"resistivity_300K_microohm_cm": null}, "ground_state": {"method": "r²SCAN", "program": "dft", "energy_above_hull_meV_per_atom": 13, "magnetic_order": "none"}, "notes_on_the_results": {"notes": ["No value is given. It is a semimetal or a poor metal, with a plasma energy of 1.4 eV in PBEsol, whose few carriers depend too much on the functional and the mesh.", "The run's numbers follow all the same. They may be far off.", "The DFT code relaxed the crystal again in PBEsol, where its volume is 2.8% smaller. Linear response gave its harmonic phonons and their coupling to the electrons, with spin–orbit coupling, on a mesh that stands for a supercell 11 Å wide. The electrons' smearing of 0.4 eV, with which the phonons were calculated, can hide a weak charge-density wave. For the sums over the Fermi surface, the phonons and their coupling were interpolated onto a much denser mesh.", "By the Boltzmann equation, phonons give a perfect crystal 62.6 μΩ cm at 300 K, as the inverse of its mean conductivity. It is 111 in the plane of a and b, and 33.4 along c.", "Carriers, in PBEsol: a plasma energy of 1.45 eV, 0.23 states per eV per atom at the Fermi level, and a root mean square speed of 0.25 × 10⁶ m/s. The plasma energy is a root mean square over directions. It is 1.04 in the plane of a and b, and 2.03 along c. The density of states is averaged over much less than 0.1 eV, and a mean over that range differs from it.", "Scattering: λ = 0.11, and λ_tr = 0.12 with each collision counted by how much it turns the current. Half of λ_tr comes from phonons under 21.7 meV. The lifetime, by Drude's formula, is 37.2 fs.", "In μΩ cm, the resistivity is 1207 λ_tr over the square of the plasma energy in eV, times 0.94 for how fully 300 K excites the phonons, and times 1.00 for the rest: the current favours the states that scatter least, and the bands change within kT of the Fermi level. With only the temperature and the phonons' excitation changed, as in Ziman's formula, it rises by 0.370% per K at 300 K, and falls to 8.74 μΩ cm at 77 K, where that formula errs high. Half of the resistivity at 77 K comes from phonons under 15.0 meV.", "The mean free path, weighted by the current, is 9.49 nm. A square wire 8 nm wide along c, the best of three directions at right angles, would have 55.4 μΩ cm, if its walls scatter every electron diffusely. Wires in other directions may differ: in our two tests on cubic metals, they gave up to 7% more in NiAl, and about twice as much in ReO₃.", "By Drude's formula, the resistivity is scaled from the plasma energy on the Fermi surface's mesh to the converged one. The mean free path isn't scaled, and its change with the mesh isn't given. With an eighth of the points on the mesh for the Fermi surface, the resistivity comes out 2% lower, and changes by up to 3% along single directions, and the wire's differs by 2%. The full mesh's density of states is within 3% of the converged one. The phonons' own mesh wasn't refined. At q = (0.5, 0, 0) and q = (0.5, 0, 0.5) in the reciprocal axes of the cell that is given, where a distortion would double the primitive cell, the phonons are merely interpolated, so an instability there could be missed.", "The remaining notes are on the crystal's structure and ground state.", "The crystal lies 13 meV per atom above another structure of this formula, one from the Materials Project in space group P6_3/mmc, which starts out like this one and relaxes to a lower minimum."], "on_the_method": {"known_error": "In our tests on 16 heavy metals it gave 0.6 to 1.3 times the measured resistivities, and typically 0.85 times. Those runs had passed the checks that this one failed."}}, "run_times": {"this_property": ["PBEsol single point, 2 runs (6 atoms): 5 s (100 k-points) and 9 s (1,089 k-points) on 4 vCPUs (Intel Xeon).", "PBEsol relaxation (6 atoms, 448 k-points, 5 steps): 8 s on 4 vCPUs (AMD EPYC).", "PBEsol+SOC DFPT electron–phonon coupling with its ground state, Boltzmann resistivity and Eliashberg equations (6 atoms, 486 k-points, 18-point q-mesh, 9,216-point fine k- and q-mesh): 12 min on 60 vCPUs (AMD EPYC).", "Together these used 12 vCPU-hours."]}}